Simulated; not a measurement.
{"formula": "AuSn4As3", "space_group": "R3m", "property": "electric field gradients and quadrupole couplings", "method": {"name": "r²SCAN+rVV10", "program": "dft", "known_error": "These runs use's own PAW data, which differ from the ground state's."}, "notes": ["The gradients are for atoms at rest. Vzz is the tensor's principal value of largest size. A coupling is the size of eQVzz/h, for the isotope's tabulated quadrupole moment Q (Stone, IAEA, INDC(NDS)-0833, 2021). A site's number counts its element's sites in the structure's order.", "Spin–orbit coupling is left out, which can move the gradients at and beside Au and Sn. In our tests it moved some heavy elements' by next to nothing, and Bi's in Bi₂Se₃ by over half."], "values": {"sites": {"Au": {"Vzz_1e21_V_per_m2": -24.3, "asymmetry": 0.0, "Vzz_axis": "along c (towards a neighbouring Sn)", "isotope": "197Au", "quadrupole_coupling_size_MHz": 322, "highest_NQR_line_MHz": 161}, "Sn1": {"Vzz_1e21_V_per_m2": -17.3, "asymmetry": 0.0}, "Sn2": {"Vzz_1e21_V_per_m2": -5.05, "asymmetry": 0.0}, "Sn3": {"Vzz_1e21_V_per_m2": -10.2, "asymmetry": 0.0}, "Sn4": {"Vzz_1e21_V_per_m2": 4.82, "asymmetry": 0.0}, "As1": {"Vzz_1e21_V_per_m2": 8.31, "asymmetry": 0.0, "isotope": "75As", "quadrupole_coupling_size_MHz": 62.5, "highest_NQR_line_MHz": 31.2}, "As2": {"Vzz_1e21_V_per_m2": -2.38, "asymmetry": 0.0, "isotope": "75As", "quadrupole_coupling_size_MHz": 17.9, "highest_NQR_line_MHz": 8.96}, "As3": {"Vzz_1e21_V_per_m2": 7.34, "asymmetry": 0.0, "isotope": "75As", "quadrupole_coupling_size_MHz": 55.2, "highest_NQR_line_MHz": 27.6}}}, "structure": {"cell": {"a": 4.068, "c": 50.571}, "sites": [["Au", "3a", 0, 0, 0], ["Sn", "3a", 0, 0, 0.0525], ["Sn", "3a", 0, 0, 0.3083], ["Sn", "3a", 0, 0, 0.5634], ["Sn", "3a", 0, 0, 0.7978], ["As", "3a", 0, 0, 0.2563], ["As", "3a", 0, 0, 0.4884], ["As", "3a", 0, 0, 0.7447]], "relaxed_in": "r²SCAN+rVV10", "starting_structure": "a calculated one from the Alexandria database"}, "ground_state": {"method": "r²SCAN+rVV10", "program": "dft", "energy_above_hull_meV_per_atom": 107, "magnetic_order": "none"}, "notes_on_the_results": {"notes": ["By Löwdin's projections in the DFT code, Au's d orbitals hold 9.65 electrons, and dxy + dx²−y² − (dxz + dyz)/2 − dz² is +0.02, with z along the axis of Vzz. These counts move charge from anions to cations, so they compare only between sites with like neighbours, and to about 0.03 electron. A positive imbalance makes Vzz more positive, but uneven p orbitals, which aren't counted, often outweigh it.", "The gradient at Au is less sure than the known error says. Those of linear gold(I) were 11 to 38% too small, and those of square-planar gold(III) up to 1.9 mm/s off, most of all where the measured one is near zero.", "At Sn1, Sn2, Sn3, Sn4, As1, As2 and As3, a coarser mesh of k-points may change the gradient by up to a quarter, or by 0.04 × 10²¹ V/m² where it is small."]}, "run_times": {"this_property": ["r²SCAN+rVV10 single point with electric field gradients (8 atoms, 1,600 k-points): 2.2 min on 4 vCPUs (Intel Xeon).", "r²SCAN+rVV10 single point with electric field gradients on a coarser k-mesh as a check (8 atoms, 1,024 k-points): 2.1 min on 4 vCPUs (Intel Xeon).", "r²SCAN+rVV10 single point (8 atoms, 400 k-points): 42 s on 4 vCPUs (AMD EPYC).", "Together these used 20 vCPU-minutes."]}}